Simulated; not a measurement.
{"formula": "Mn2PtBr8", "space_group": "C2/m", "property": "altermagnetism and spin splitting", "method": {"name": "r²SCAN+U+rVV10 (U = 1.7 eV on Mn)", "program": "dft", "known_error": "Its classing of a given order agreed with a second analysis for all 137 antiferromagnets in our tests, so it is as sure as the calculated order and structure."}, "notes": ["These values belong to the calculated collinear order, which may well not be the real one, and another order would have others.", "The values leave out spin–orbit coupling.", "The remaining notes are on the crystal's structure and ground state.", "In our tests on five chlorides and bromides, the gap in r²SCAN with a U was up to 1.5 eV too narrow.", "r²SCAN+U+rVV10 can choose the wrong magnetic order, or give one to a crystal that really has none."], "values": {"is_altermagnet": false, "largest_spin_moment_within_a_sphere_μB": 4.38}, "structure": {"cell": {"a": 13.706, "b": 7.131, "c": 6.643, "beta": 92.14}, "sites": [["Mn", "4i", 0.1538, 0, 0.4694], ["Pt", "2a", 0, 0, 0], ["Br", "4i", 0.1649, 0, 0.8539], ["Br", "4i", 0.3258, 0, 0.3884], ["Br", "8j", 0.0597, 0.2433, 0.244]], "relaxed_in": "r²SCAN+U+rVV10 (U = 1.7 eV on Mn)", "starting_structure": "a calculated one from the Alexandria database"}, "ground_state": {"method": "r²SCAN+U+rVV10", "program": "dft", "energy_above_hull_meV_per_atom": 77, "magnetic_order": "antiferromagnetic"}, "notes_on_the_results": {"notes": ["In the calculated order, spins are opposed in all of the Mn–Mn pairs at 4.25 Å and in half at 4.44 Å. The real crystal's pattern can be another.", "It isn't an altermagnet, since a translation takes one spin's atoms to the other's, which makes the two spins' bands the same at every k-point. None of the orders that were searched is one."]}}